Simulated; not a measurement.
{"formula": "Fe3Pd12Ag", "space_group": "P4/mmm", "property": "Bader charges", "method": {"name": "r²SCAN, with Bader's analysis of the density", "program": "our DFT code", "known_error": "In our tests on over 100 crystals, our DFT code's and VASP's mean charges of an element differed by 0.01 e in the median, and by about 0.3 e at most, in perchlorates, where our DFT code's match a calculation with all the electrons."}, "notes": ["Sites are numbered by element in the order of the structure's list, and are given only where an element's atoms differ by 0.05 e or more.", "A Bader charge is not an oxidation state: in a salt it's usually smaller, and in an alloy it also counts how the atoms share the space.", "Our own script averages the atoms' charges, and gives any maximum of the density on a bond between two like atoms of a non-metal or metalloid to those atoms.", "Electrons between the atoms, as in an electride, count as an atom's unless the density has a maximum there.", "The remaining notes are on the crystal's structure and ground state.", "r²SCAN puts the magnetic metals Cr, Fe and Co too low in energy beside many of their compounds, so one that has been made can seem unstable, most of all where that element is among its competing phases.", "r²SCAN can give a metal moments that are too large, or that the real one lacks, and can choose the wrong order."], "structure": {"cell": {"a": 3.885, "c": 15.534}, "sites": [["Fe", "1a", 0, 0, 0], ["Fe", "2g", 0, 0, 0.2494], ["Pd", "1c", 0.5, 0.5, 0], ["Pd", "1d", 0.5, 0.5, 0.5], ["Pd", "2h", 0.5, 0.5, 0.2453], ["Pd", "4i", 0, 0.5, 0.1228], ["Pd", "4i", 0, 0.5, 0.3671], ["Ag", "1b", 0, 0, 0.5]], "relaxed_in": "r²SCAN", "starting_structure": "a calculated one from the Alexandria database"}, "values": {"mean_charges_e": {"Fe": 0.85, "Pd": -0.22, "Ag": 0.13}, "charges_of_unlike_sites_e": {"Pd1": -0.27, "Pd2": -0.1, "Pd3": -0.25, "Pd4": -0.28, "Pd5": -0.18}, "mean_basin_volumes_Å3": {"Fe": 10.7, "Pd": 15.6, "Ag": 15.1}}, "ground_state": {"method": "r²SCAN", "program": "our DFT code", "energy_above_hull_meV_per_atom": 16, "magnetic_order": "ferromagnetic"}, "run_times": {"this_property": ["Our DFT code, r²SCAN single point with Bader charges (16 atoms, 1,152 k-points, spin-polarised): 3.1 min on 16 vCPUs (Intel Xeon)."]}}